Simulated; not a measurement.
{"formula": "VSn2", "space_group": "Fddd", "property": "a calculation that gave no result", "of": {"calculation": "a slab", "settings": {"faces": 3, "most_electrons": 2100, "hybrid_electrons": 1200, "states": true, "thickness": 12, "hybrid": false}, "face": "(0 1 1)", "cut": "2 of 2"}, "method": {"name": "a slab, for the crystal as relaxed in r²SCAN", "program": "dft"}, "notes": ["The remaining notes are on the crystal's structure and ground state.", "r²SCAN puts grey tin, the reference for Sn, about 0.1 eV per atom too far below white tin, the metal (against the real difference in Mehl et al., arXiv:2010.07168). So a metal's formation energy can be about 0.1 eV too high for each Sn atom, as our fit to measured intermetallics also finds, with a wide scatter. That changes its energy above the hull only where elemental Sn is a competing phase.", "r²SCAN can give a metal moments that are too large, or that the real one lacks, and can choose the wrong order.", "r²SCAN's large moments on V made several metals' volumes over 5% too large in our tests."], "caution": "The crystal's structure or ground state is in some doubt; see the notes after the results.", "structure": {"origin_choice": 2, "cell": {"a": 5.513, "b": 9.616, "c": 18.75}, "sites": [["V", "16g", 0.125, 0.125, 0.2521], ["Sn", "16f", 0.125, 0.2904, 0.125], ["Sn", "16g", 0.125, 0.125, 0.5421]], "relaxed_in": "r²SCAN", "starting_structure": "a measured one from the Crystallography Open Database"}, "ground_state": {"method": "r²SCAN", "program": "dft", "energy_above_hull_meV_per_atom": 38, "magnetic_order": "antiferromagnetic"}, "notes_on_the_results": {"notes": ["The slab of (0 1 1) gave no values. A run needed more time or memory than it was given.", "The remaining notes are on the crystal's structure and ground state.", "Learned potentials relaxed some other structures of this formula and put them higher, and DFT didn't calculate them, so one may still be lower.", "In its magnetic order, a distortion strains the crystal by up to 0.4% and shifts atoms by up to 0.06 Å, which is averaged out in the structure that is given."]}, "run_times": {"this_calculation": ["The learned potential PET-OMat, first guess at the structure, which DFT may not use (24 atoms): 7 s on 4 vCPUs (Intel Xeon).", "The learned potential PET-OMat, screening and relaxations of candidate slabs, 3 runs (at most 96 atoms): from 30 s (1 face) to 2.6 min (12 faces) on 16 vCPUs (Intel Xeon), summing to 4.1 min.", "r²SCAN relaxation in a fixed cell, with its SCF unconverged, 4 runs (72 atoms, 16 k-points, spin-polarised, cell with vacuum, 5 steps): 95 min to 2.5 h each on 32 vCPUs (AMD EPYC), summing to 8.6 h.", "r²SCAN relaxation in a fixed cell, out of memory, 2 runs (72 atoms, 16 k-points, spin-polarised, cell with vacuum): 5 s each on 32 vCPUs (AMD EPYC).", "r²SCAN relaxation in a fixed cell, 2 runs (48 atoms, 28 k-points, spin-polarised, cell with vacuum): 24 min (4 steps) and 47 min (9 steps) on 16 vCPUs (AMD EPYC).", "r²SCAN relaxation in a fixed cell (72 atoms, 16 k-points, spin-polarised, cell with vacuum, 5 steps): 29 min on 32 vCPUs (AMD EPYC).", "r²SCAN single point, 3 runs (spin-polarised, cell with vacuum): from 16 min to 29 min (both of those: 48 atoms, 60 k-points) on 32 vCPUs, summing to 72 min.", "r²SCAN single point, 2 runs (24 atoms, 420 k-points, spin-polarised): 32 to 42 min each on 16 vCPUs (AMD EPYC).", "Together these used 369 vCPU-hours."]}}